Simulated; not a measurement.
{"formula": "Ag3FeV2O8", "space_group": "C2/c", "property": "band gap", "method": {"name": "HSE06, without phonons or spin–orbit coupling", "program": "dft", "known_error": "In our tests on 44 magnetic insulators of 3d metals, HSE06 missed the measured gap, mostly an edge of absorption, by 0.7 eV on average, and was usually too wide."}, "notes": ["Whether the gap is direct is judged in the zone of the magnetic cell, which is twice as large as the crystal's primitive cell and folds its bands.", "Excitations within a partly filled d shell can absorb light far below this gap.", "The remaining notes are on the crystal's structure and ground state.", "r²SCAN+U can choose the wrong magnetic order, or give one to a crystal that really has none."], "values": {"band_gap_eV": 2.82, "gap_type": "indirect", "least_direct_gap_eV": 2.86, "sizes_of_the_largest_moments_within_atomic_spheres_μB": {"Fe": 4.05}}, "structure": {"cell": {"a": 9.834, "b": 5.068, "c": 14.479, "beta": 95.15}, "sites": [["Ag", "4e", 0, 0.0375, 0.25], ["Ag", "8f", 0.1575, 0.444, 0.6484], ["Fe", "4a", 0, 0, 0], ["V", "8f", 0.1674, 0.4645, 0.8972], ["O", "8f", 0.0562, 0.1914, 0.8851], ["O", "8f", 0.1094, 0.3227, 0.4751], ["O", "8f", 0.1658, 0.1398, 0.0734], ["O", "8f", 0.1647, 0.3708, 0.2952]], "relaxed_in": "r²SCAN+U (U = 2.5 eV on Fe and 1 eV on V)", "starting_structure": "a measured one from the Crystallography Open Database"}, "ground_state": {"method": "r²SCAN+U", "program": "dft", "energy_above_hull_meV_per_atom": 0, "band_gap_eV": 1.79, "magnetic_order": "antiferromagnetic"}, "run_times": {"this_property": ["HSE06 single point with band energies (56 atoms, 8 k-points, bands at 6 k-points, spin-polarised): 4.3 min on 32 vCPUs (AMD EPYC)."]}}